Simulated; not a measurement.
{"formula": "BaSn3S6", "space_group": "P2_1/m", "property": "electric field gradients and quadrupole couplings", "method": {"name": "r²SCAN+rVV10", "program": "dft", "known_error": "In our tests on 74 crystals, 83 quadrupole couplings of various elements lay typically 10% from the measured ones, and within 25% four times in five, though small ones can be far off."}, "notes": ["The gradients are for atoms at rest. Vzz is the tensor's principal value of largest size. A coupling is the size of eQVzz/h, for the isotope's tabulated quadrupole moment Q (Stone, IAEA, INDC(NDS)-0833, 2021). A site's number counts its element's sites in the structure's order.", "Spin–orbit coupling is left out, which can move the gradients at and beside Sn. In our tests it moved some heavy elements' by next to nothing, and Bi's in Bi₂Se₃ by over half."], "caution": "Some of these results are doubtful; see the notes after them.", "values": {"sites": {"Ba": {"Vzz_1e21_V_per_m2": 5.86, "asymmetry": 0.25, "isotope": "137Ba", "quadrupole_coupling_size_MHz": 33.4, "highest_NQR_line_MHz": 16.9}, "Sn1": {"Vzz_1e21_V_per_m2": 3.56, "asymmetry": 0.81}, "Sn2": {"Vzz_1e21_V_per_m2": -10.8, "asymmetry": 0.39}, "Sn3": {"Vzz_1e21_V_per_m2": -10.6, "asymmetry": 0.07}, "S1": {"Vzz_1e21_V_per_m2": 8.57, "asymmetry": 0.42, "Vzz_axis": "towards a neighbouring Sn", "isotope": "33S", "quadrupole_coupling_size_MHz": 14.4, "highest_NQR_line_MHz": 7.4}, "S2": {"Vzz_1e21_V_per_m2": 14.2, "asymmetry": 0.38, "Vzz_axis": "towards a neighbouring Sn", "isotope": "33S", "quadrupole_coupling_size_MHz": 23.8, "highest_NQR_line_MHz": 12.2}, "S3": {"Vzz_1e21_V_per_m2": -14.7, "asymmetry": 0.04, "Vzz_axis": "at 80° to its shortest bond (to Sn)", "isotope": "33S", "quadrupole_coupling_size_MHz": 24.7, "highest_NQR_line_MHz": 12.4}, "S4": {"Vzz_1e21_V_per_m2": 8.15, "asymmetry": 0.33, "Vzz_axis": "at 17° to its shortest bond (to Sn)", "isotope": "33S", "quadrupole_coupling_size_MHz": 13.7, "highest_NQR_line_MHz": 6.96}, "S5": {"Vzz_1e21_V_per_m2": -7.62, "asymmetry": 0.63, "Vzz_axis": "at 61° to its shortest bond (to Sn)", "isotope": "33S", "quadrupole_coupling_size_MHz": 12.8, "highest_NQR_line_MHz": 6.8}, "S6": {"Vzz_1e21_V_per_m2": -10.1, "asymmetry": 0.8, "Vzz_axis": "at 86° to its shortest bond (to Sn)", "isotope": "33S", "quadrupole_coupling_size_MHz": 17.0, "highest_NQR_line_MHz": 9.37}}}, "structure": {"cell": {"a": 11.617, "b": 3.894, "c": 11.729, "beta": 112.77}, "sites": [["Ba", "2e", 0.1353, 0.25, 0.3906], ["Sn", "2e", 0.2324, 0.25, 0.7704], ["Sn", "2e", 0.471, 0.25, 0.3415], ["Sn", "2e", 0.8558, 0.25, 0.9909], ["S", "2e", 0.0384, 0.25, 0.8111], ["S", "2e", 0.2573, 0.25, 0.1775], ["S", "2e", 0.4464, 0.25, 0.7447], ["S", "2e", 0.6306, 0.25, 0.5591], ["S", "2e", 0.6751, 0.25, 0.0732], ["S", "2e", 0.8547, 0.25, 0.3921]], "relaxed_in": "r²SCAN+rVV10", "starting_structure": "a calculated one from the Alexandria database"}, "ground_state": {"method": "r²SCAN+rVV10", "program": "dft", "energy_above_hull_meV_per_atom": 64, "magnetic_order": "none"}, "notes_on_the_results": {"notes": ["By Löwdin's projections, S2's p orbital along the axis of Vzz holds 1.31 electrons, and the two across it 1.67 each on average; S3's p orbital along the axis of Vzz holds 1.81 electrons, and the two across it 1.41 each on average; S6's p orbital along the axis of Vzz holds 1.75 electrons, and the two across it 1.49 each on average. These counts move charge from anions to cations, so they compare only between sites with like neighbours, and to about 0.03 electron. In our tests such counts followed large changes of a gradient, but not always those of about 10%.", "Where the asymmetry is near 1, Vzz's sign and axis say little.", "The remaining notes are on the crystal's structure and ground state.", "At its size, the gap in r²SCAN+rVV10 is typically 20 to 40% too narrow, by our tests, and can be under half the real one."]}, "run_times": {"this_property": ["r²SCAN+rVV10 single point with electric field gradients (20 atoms, 90 k-points): 14 s on 16 vCPUs (AMD EPYC).", "r²SCAN+rVV10 single point (20 atoms, 90 k-points): 19 s on 16 vCPUs (AMD EPYC).", "Together these used 8.8 vCPU-minutes."]}}